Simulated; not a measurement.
{"formula": "Sc4FeSe", "space_group": "Pnma", "property": "relaxed structure and formation energy", "method": {"name": "r²SCAN", "program": "dft", "known_error": "On magnetic metals in our tests, it missed measured formation enthalpies by 0.08 eV per atom and volumes by 2% on average. Its competing phases and elements may have used any of our builds. Put on one zero, their energies agreed within 0.13 meV per atom in nine of ten, but about one magnetic run in fifty ended in another state."}, "notes": ["A learned potential took the relaxation's first steps, and DFT finished it. No distortion of lower symmetry was looked for, except any that an order of spins or orbitals brings, so the crystal may be unstable against one.", "The hull is built from a list of measured and predicted phases of these elements, in the same method. Most of those were relaxed by a learned potential and then loosely by DFT, which in a few left the potential's cell as it was.", "In our tests the cohesive energies of 22 transition metals missed by 0.4 eV per atom on average, and a compound carries its elements' errors in proportion.", "The states at the Fermi level are averaged over about 0.1 eV.", "A label such as Sc1 counts that element's sites, in the structure's order.", "Our list of phases has no other structure of this formula, so none was compared.", "r²SCAN can give a metal moments that are too large, or that the real one lacks, and can choose the wrong order."], "values": {"formation_energy_eV_per_atom": -0.579, "energy_above_hull_meV_per_atom": 74, "cohesive_energy_eV_per_atom": 4.46, "band_gap_eV": 0.0, "states_at_fermi_level_per_eV_per_atom": 0.64, "unenhanced_sommerfeld_coefficient_mJ_per_K2_per_mol_of_atoms": 1.5, "density_g_per_cm3": 4.27, "volume_Å3_per_atom": 20.38, "magnetic_order": "antiferromagnetic", "kind_of_order_is_decided_in_this_method": true, "net_moment_μB_per_formula_unit": 0.0, "dimensions_of_bonding": 3, "is_polar": false, "nearest_neighbours_Å": {"Sc–Fe": 2.63, "Sc–Se": 2.83}, "neighbours": {"Sc1": "3 Fe (2 at 2.66 and 1 at 2.88 Å), 1 Se at 2.83 Å and 8 Sc at 3.08 to 3.26 Å", "Sc2": "4 Se (2 at 2.86 and 2 at 2.91 Å), 1 Fe at 2.95 Å and 6 Sc (2 at 3.25, 2 at 3.26 and 2 at 3.38 Å)", "Sc3": "2 Fe at 2.63 Å, 2 Se at 2.84 and 2.86 Å and 8 Sc at 3.13 to 3.38 Å", "Sc4": "3 Fe (2 at 2.78 and 1 at 2.84 Å), 8 Sc at 3.16 to 3.29 Å and 2 Se at 3.51 Å", "Fe": "9 Sc at 2.63 to 2.95 Å", "Se": "9 Sc (7 at 2.83 to 2.91 and 2 at 3.51 Å)"}, "shortest_distances_of_other_pairs_Å": {"Fe–Fe": 3.9}, "lowest_mixture_of_other_formulas": [{"formula": "Sc", "share_of_atoms": 0.417}, {"formula": "ScSe", "space_group": "P6_3/mmc", "share_of_atoms": 0.333, "formation_energy_eV_per_atom": -1.836, "structure_is_by_analogy": true}, {"formula": "ScFe2", "space_group": "Fd-3m", "share_of_atoms": 0.25, "formation_energy_eV_per_atom": -0.164, "structure_is_from": "the Materials Project"}], "energy_above_that_mixture_meV_per_atom": 74}, "structure": {"cell": {"a": 7.134, "b": 3.903, "c": 17.567}, "sites": [["Sc", "4c", 0.0055, 0.25, 0.0677], ["Sc", "4c", 0.0636, 0.25, 0.7862], ["Sc", "4c", 0.1115, 0.25, 0.3538], ["Sc", "4c", 0.1427, 0.25, 0.5408], ["Fe", "4c", 0.2486, 0.25, 0.9366], ["Se", "4c", 0.2358, 0.25, 0.1991]], "relaxed_in": "r²SCAN", "before_relaxation": {"source": "a calculated one from the Alexandria database", "space_group": "Pnma", "cell": {"a": 7.162, "b": 3.772, "c": 17.626}, "sites": [["Sc", "4c", 0.0019, 0.25, 0.0687], ["Sc", "4c", 0.0618, 0.25, 0.7847], ["Sc", "4c", 0.1194, 0.25, 0.356], ["Sc", "4c", 0.1428, 0.25, 0.5412], ["Fe", "4c", 0.2497, 0.25, 0.9421], ["Se", "4c", 0.2372, 0.25, 0.1985]]}}, "notes_on_the_results": {"notes": ["Through its 1 Se, Sc1 shares corners with 8 Sc (Sc–Se–Sc 60 to 136°). Through its 4 Se, Sc2 shares edges with 8 Sc, and corners with 16 Sc (Sc–Se–Sc 69 to 141°). Through their 2 Se, Sc3 and Sc4 each share edges with 2 Sc, and corners with 12 Sc (Sc–Se–Sc 60 to 146°). That count leaves out Fe.", "The formation energy is relative to hcp Sc (ferromagnetic in r²SCAN, unlike the real metal; the moments lower that metal by about 40 meV per Sc atom), ferromagnetic bcc Fe and trigonal Se.", "The ScSe in the mixture lies 33 meV per atom below a measured form, which is in space group Fm-3m (COD 1537916)."]}, "run_times": {"relaxation_and_ground_state": ["The learned potential PET-OMat, first guess at the structure, which DFT may not use (24 atoms): 10 s on 4 vCPUs (AMD EPYC).", "r²SCAN single point (24 atoms, 20 k-points, spin-polarised): 54 s on 4 vCPUs (Intel Xeon).", "r²SCAN single point, 19 runs: from 9 s (24 atoms, 80 k-points, light settings) to 2.0 min (24 atoms, 180 k-points, spin-polarised) on 16 vCPUs, summing to 17 min.", "r²SCAN relaxation, 2 runs (24 atoms, 100 k-points, spin-polarised): 2.2 min (9 steps) and 2.5 min (7 steps) on 16 vCPUs (Intel Xeon).", "r²SCAN single point, 2 runs (24 atoms, spin-polarised, light settings): 72 s (80 k-points) and 88 s (64 k-points) on 16 vCPUs (Intel Xeon).", "r²SCAN single point with band energies (24 atoms, 180 k-points, bands at 126 k-points, spin-polarised): 2.9 min on 16 vCPUs (Intel Xeon).", "Together these used 7.4 vCPU-hours."]}}